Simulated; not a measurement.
{"reaction": "[Mg(H₂O)₆]²⁺ + C₁₀H₁₂N₂O₈⁴⁻ ⇌ [Mg(C₁₀H₁₂N₂O₈)(H₂O)]²⁻ + 5 H₂O", "what": "Binding of C₁₀H₁₂N₂O₈⁴⁻, to give Mg(II) with 1 × ethylenediaminetetraacetate, at a net charge of −2", "ligand": {"name": "ethylenediaminetetraacetate", "as_a_neutral_molecule": "C₁₀H₁₆N₂O₈", "SMILES_without_its_movable_protons,_and_with_its_donors_numbered": "[O-:3]C(=[O:7])C[N:1](CC([O-:4])=[O:8])CC[N:2](CC([O-:5])=[O:9])CC([O-:6])=[O:10]"}, "about": "An equilibrium in water at 25 °C and infinite dilution, of the sort that decides what wet etches, cleans and polishes dissolve and keep in solution. A complex here has one central atom, and is given in its lowest form found, with whatever number of bound waters that has. Ions and ligands are crossed to fill series, so many of these species would really precipitate, polymerise or react further, or form too slowly to be seen, and none of that is considered.", "series": ["Binding of C₁₀H₁₂N₂O₈⁴⁻, to give M(II) with 1 × ethylenediaminetetraacetate, at a net charge of −2", "Binding of L, with a charge of −4, to give Mg(II) with 1 × L, at a net charge of −2", "Binding of C₁₀H₁₂N₂O₈⁴⁻, to give Mg(II) with n × ethylenediaminetetraacetate, at a net charge of +2 − 4n"], "method": {"solvent": "There are two models of the water, both inside a continuum. The fuller one gives each solute 12 explicit outer waters, beyond any that are bound to its centre. The other has no outer waters. The continuum has no hydrogen bonds, and hydrates small or highly charged ions too weakly, so without outer waters a reaction that neutralises charge is often too favourable by many powers of ten.", "structures": "The learned potential OrbMol-v2, with a cheap continuum and corrections from DFT, searched the number of bound waters, the donors, the protons' places, the shape and the conformation. The lowest forms were then relaxed in B3LYP-D4 by PySCF, in C-PCM water with SMD's radii, with def2-SVP on H to F, def2-TZVP on heavier atoms (less the main groups' f functions), and diffuse functions on N, chalcogens and halogens. They were ranked by their free energy in ωB97M-V, the main method, less 8 kJ/mol for each bound water, which is our estimate of its gain from outer waters. The lowest was given outer waters, as were any close second and any likely form with one or two more bound waters, which may last only among outer ones. The lowest of those was then taken, by that method and the potential's vibrations, or by DFT's own where those were in doubt. It's used in every method. The model with no outer waters uses the form from which that cluster was begun, which needn't be its own lowest. Except under its clusters, a species is described below as it is with no outer waters.", "outer_waters": "The learned potential searched about 250 arrangements of the outer waters on that form, and B3LYP-D4 relaxed the whole of the likeliest cluster in which the solute keeps its protons and ligands. Its vibrations are from one-sided differences of DFT's forces, less the potential's estimate of their anharmonic error. A solute X has the chemical potential of X(H₂O)₁₂, less that of (H₂O)₁₂ at a twelfth of the liquid's concentration. One minimum so stands for the liquid's many arrangements. Bound waters may come off as it relaxes, which leaves more than 12 outer ones, and those further ones are subtracted at water's own chemical potential. The solute's conformation isn't searched again among the waters, so it may keep an inner hydrogen bond that they would really open. A free ligand, or an ion with only water's ligands, usually has the mean of two or three independent searches. Any CCSD(T) value with outer waters is ωB97M-V's, plus what CCSD(T) changes in the reaction without them, in which each proton is for this counted as H₃O⁺ less H₂O. There is none if a species has another form among the waters.", "free_energies": "All methods share the terms for nuclear motion: a rigid rotor with B3LYP-D4's unscaled harmonic vibrations, from differences of its forces, with Grimme's free-rotor entropy for modes under about 100 cm⁻¹. Small imaginary wavenumbers, which waters' nearly free turns often give, count as real. The terms include the spin's multiplicity and the symmetry number, which for a complex and its clusters is that of its donors on the nearest ideal polyhedron, halved if it's chiral and its ligand isn't. A linear complex has the whole molecule's, if that is larger. Other forms, conformers and orbital degeneracy aren't counted. Solutes are at 1 mol/L, and water is the pure liquid.", "energies": "Final energies are single points by PySCF, in the def2-TZVPD basis with density fitting, in SMD's continuum of water at 25 °C, with SMD18's radii for Br and I and at least 2 Å for each metal. Elements past Kr have def2's scalar-relativistic core potentials, and there is no other relativity, no spin–orbit coupling and no counterpoise correction. The second continuum is C-PCM, with 1.2 times the van der Waals radii (1.32 Å for H, and at least 2.4 Å for metals) and no surface tensions. The values in a vacuum are on the same structures. There most ions with two or more negative charges don't bind their last electrons, which only the basis holds in.", "water": "With outer waters, a water molecule's chemical potential is the step from (H₂O)₁₂ to (H₂O)₁₃, by the means of about 16 searches of each. Without them, it's that of one molecule in the continuum, at 55.34 mol/L.", "properties": "Charges, spins and Wiberg's bond orders are of ωB97M-V's orbitals in SMD, in intrinsic atomic orbitals that are built on the free atoms' Hartree–Fock orbitals. The frontier levels are that calculation's too, where the lowest empty one is often a diffuse state, and the dipole is about the centre of mass.", "tests": "Of 464 species that were searched again with twice the starts, 13 came out over 14 kJ/mol lower with outer waters, which is 2.5 powers of ten in a constant, and 13 as much higher. The largest fall was 25 kJ/mol. Of 925 searches of outer waters on ions that had several, 1 ended over 25 kJ/mol above their middle one, or the lower of two. Such a stray is left out, but wouldn't be noticed in a complex with a ligand, which nearly always has only one. In 189 reactions with no outer waters, ωB97M-V/def2-QZVPPD was 2.9 kJ/mol from the main method on average (4.2% of their free energies' mean size). In 189 reactions with no outer waters, ωB97M-V by Psi4 was 0.9 kJ/mol from the main method on average (1.3% of their free energies' mean size).", "runs": "The runs below include those on rival forms, whose warnings needn't apply to the forms that are used."}, "results": [{"model": "with 12 outer waters", "equation": "[Mg(H₂O)₆]²⁺ + C₁₀H₁₂N₂O₈⁴⁻ ⇌ [Mg(C₁₀H₁₂N₂O₈)(H₂O)]²⁻ + 5 H₂O", "known_error": "Against 553 binding constants that were measured, or follow from measured constants, ωB97M-V's values with 12 outer waters were 2.5 powers of ten off on average (50% of their mean size), with a mean error of +1.8. The other methods' average misses were: PBE0-D3(BJ) 3.3, r²SCAN-D4 2.9, CCSD(T) 2.5 (on 131). Between like-charged cases that differ only in the ion or the ligand, the 2741 changes were off by 67% of their measured mean size, and 92% of the 1754 of a power of ten or more had the right sign. Within one oxidation state, the 2708 changes were off by 67% of their measured mean size, and 92% of the 1736 of a power of ten or more had the right sign. The check of ωB97M-V, whose marks were 2 powers of ten, 50% and 85%, was missed. For the 80 with a ligand that we class, like this one, as binding by three or more donors, the mean error was +6.2, with a standard deviation of 4.0. For the 20 with this case's charges, the mean error was +9.3, with a standard deviation of 4.6. For the 8 with this ion, the mean error was +4.2, with a standard deviation of 4.9. For the 21 with this ligand, the mean error was +11.7, with a standard deviation of 2.4.", "scatter": "Independent searches of one solute's outer waters scatter by about 6 kJ/mol, which here is a standard deviation of about 1.3 in the value.", "log₁₀ K of binding": {"ωB97M-V": 26.0, "PBE0-D3(BJ)": 27.1, "r²SCAN-D4": 26.5}, "agreement": "The 3 methods agree in sign, and span 1.1, or 4% of ωB97M-V's value. They share the structures and the model of the water, whose errors aren't in that spread."}, {"model": "with no outer waters", "equation": "[Mg(H₂O)₆]²⁺ + C₁₀H₁₂N₂O₈⁴⁻ ⇌ [Mg(C₁₀H₁₂N₂O₈)(H₂O)]²⁻ + 5 H₂O", "known_error": "Against 553 binding constants that were measured, or follow from measured constants, ωB97M-V's values with no outer waters were 9.3 powers of ten off on average (185% of their mean size), with a mean error of +9.3. The other methods' average misses were: PBE0-D3(BJ) 10.0, r²SCAN-D4 10.1, LC-ωPBE-D3(BJ) 10.4, CCSD(T) 9.1 (on 188). Between like-charged cases that differ only in the ion or the ligand, the 2741 changes were off by 121% of their measured mean size, and 93% of the 1754 of a power of ten or more had the right sign. Within one oxidation state, the 2708 changes were off by 120% of their measured mean size, and 93% of the 1736 of a power of ten or more had the right sign. The check of ωB97M-V, whose marks were 2 powers of ten, 50% and 85%, was missed. For the 80 with a ligand that we class, like this one, as binding by three or more donors, the mean error was +16.8, with a standard deviation of 9.9. For the 20 with this case's charges, the mean error was +22.1, with a standard deviation of 4.2. For the 8 with this ion, the mean error was +10.5, with a standard deviation of 6.7. For the 21 with this ligand, the mean error was +27.0, with a standard deviation of 9.8.", "log₁₀ K of binding": {"ωB97M-V": 34.3, "PBE0-D3(BJ)": 35.5, "r²SCAN-D4": 33.4, "LC-ωPBE-D3(BJ)": 37.7}, "agreement": "The 4 methods agree in sign, and span 4.3, or 13% of ωB97M-V's value. They share the structures and the model of the water, whose errors aren't in that spread.", "in_another_continuum": {"ωB97M-V in C-PCM": 46.2}}], "free_energy's_parts_kJ_per_mol": {"ωB97M-V energy in a vacuum": -2487.2, "ωB97M-V SMD solvation": 2354.0, "B3LYP-D4 nuclear motion, with spin and symmetry": -62.6, "total with no outer waters": -195.8, "ωB97M-V change to the model with outer waters": 47.2, "total with 12 outer waters": -148.7}, "species": [{"species": "[Mg(H₂O)₆]²⁺", "spin": "singlet", "coordination_number": 6, "shape": "octahedral", "bonds_to_the_centre": [{"donor": "H₂O", "B3LYP-D4_lengths_Å": [2.085, 2.085, 2.086, 2.086, 2.086, 2.086], "ωB97M-V_bond_orders": [0.09, 0.09, 0.09, 0.09, 0.09, 0.09]}], "ωB97M-V_charges_e": {"Mg": 1.67, "H₂O, on average": 0.06}, "most_positive_proton": {"on": "O", "ωB97M-V_charge_e": 0.436, "B3LYP-D4_bond_length_Å": 0.97}, "ωB97M-V_levels_eV": {"highest filled": -12.231, "lowest empty": 0.372}, "ωB97M-V_dipole_D": 0.16, "ωB97M-V_SMD_solvation_energy_kJ_per_mol": -878.1, "B3LYP-D4_zero_point_energy_kJ_per_mol": 380.1, "B3LYP-D4_symmetric_stretch_of_the_bonds_to_the_centre_cm⁻¹": 332, "symmetry_number": 24, "searched": {"relaxations by the learned potential": 264, "constitutions ranked by DFT": 9, "forms that DFT began to relax": 6}, "other_forms": [{"form": "[Mg(H₂O)₅]²⁺", "spin": "singlet", "shape": "trigonal bipyramidal", "donors": {"H₂O": 5}, "free_energy_above_it_with_no_outer_waters_kJ_per_mol": {"ωB97M-V": 18.7, "PBE0-D3(BJ)": 16.6, "r²SCAN-D4": 20.1, "LC-ωPBE-D3(BJ)": 15.7}}], "its_clusters_with_outer_waters": [{"hydrogen_bonds_given_to_the_outer_waters": 10, "hydrogen_bonds_taken_from_them": 3, "ωB97M-V_charge_on_them_e": 0.54, "B3LYP-D4_bonds_to_the_centre_Å": {"H₂O": [2.044, 2.091, 2.097, 2.108, 2.116, 2.134]}, "ωB97M-V_chemical_potential_less_that_with_no_outer_waters_kJ_per_mol": -10.9}, {"hydrogen_bonds_given_to_the_outer_waters": 11, "hydrogen_bonds_taken_from_them": 4, "ωB97M-V_charge_on_them_e": 0.52, "B3LYP-D4_bonds_to_the_centre_Å": {"H₂O": [2.077, 2.101, 2.101, 2.102, 2.118, 2.119]}, "ωB97M-V_chemical_potential_less_that_with_no_outer_waters_kJ_per_mol": -5.4}, {"hydrogen_bonds_given_to_the_outer_waters": 11, "hydrogen_bonds_taken_from_them": 4, "ωB97M-V_charge_on_them_e": 0.55, "B3LYP-D4_bonds_to_the_centre_Å": {"H₂O": [2.08, 2.086, 2.103, 2.107, 2.119, 2.124]}, "ωB97M-V_chemical_potential_less_that_with_no_outer_waters_kJ_per_mol": -5.2}]}, {"species": "C₁₀H₁₂N₂O₈⁴⁻", "spin": "singlet", "ωB97M-V_most_negative_donor's_charge_e": -0.8, "ωB97M-V_levels_eV": {"highest filled": -7.867, "lowest empty": 1.064}, "ωB97M-V_dipole_D": 9.21, "ωB97M-V_SMD_solvation_energy_kJ_per_mol": -2376.1, "B3LYP-D4_zero_point_energy_kJ_per_mol": 605.6, "symmetry_number": 1, "searched": {"relaxations by the learned potential": 352, "constitutions ranked by DFT": 1, "forms that DFT began to relax": 5}, "its_clusters_with_outer_waters": [{"hydrogen_bonds_given_to_the_outer_waters": 0, "hydrogen_bonds_taken_from_them": 13, "ωB97M-V_charge_on_them_e": -1.1, "ωB97M-V_chemical_potential_less_that_with_no_outer_waters_kJ_per_mol": -44.9}, {"hydrogen_bonds_given_to_the_outer_waters": 0, "hydrogen_bonds_taken_from_them": 13, "ωB97M-V_charge_on_them_e": -1.1, "ωB97M-V_chemical_potential_less_that_with_no_outer_waters_kJ_per_mol": -43.7}, {"hydrogen_bonds_given_to_the_outer_waters": 0, "hydrogen_bonds_taken_from_them": 13, "ωB97M-V_charge_on_them_e": -1.13, "ωB97M-V_chemical_potential_less_that_with_no_outer_waters_kJ_per_mol": -47.0}]}, {"species": "[Mg(C₁₀H₁₂N₂O₈)(H₂O)]²⁻", "spin": "singlet", "coordination_number": 6, "shape": "distorted octahedral", "opposite_each_other": ["H₂O and amine N of C₁₀H₁₂N₂O₈", "amine N of C₁₀H₁₂N₂O₈ and carboxyl O of C₁₀H₁₂N₂O₈", "carboxyl O of C₁₀H₁₂N₂O₈ and carboxyl O of C₁₀H₁₂N₂O₈"], "bonds_to_the_centre": [{"donor": "carboxyl O of C₁₀H₁₂N₂O₈", "B3LYP-D4_lengths_Å": [2.037, 2.04, 2.065], "ωB97M-V_bond_orders": [0.1, 0.11, 0.1]}, {"donor": "amine N of C₁₀H₁₂N₂O₈", "B3LYP-D4_lengths_Å": [2.218, 2.335], "ωB97M-V_bond_orders": [0.06, 0.07]}, {"donor": "H₂O", "B3LYP-D4_lengths_Å": [2.049], "ωB97M-V_bond_orders": [0.1]}], "ωB97M-V_charges_e": {"Mg": 1.63, "C₁₀H₁₂N₂O₈": -3.57, "H₂O": -0.06}, "most_positive_proton": {"on": "O", "ωB97M-V_charge_e": 0.418, "B3LYP-D4_bond_length_Å": 0.969}, "ωB97M-V_levels_eV": {"highest filled": -9.307, "lowest empty": 0.82}, "ωB97M-V_dipole_D": 13.84, "ωB97M-V_SMD_solvation_energy_kJ_per_mol": -746.3, "B3LYP-D4_zero_point_energy_kJ_per_mol": 689.6, "symmetry_number": 0.5, "searched": {"relaxations by the learned potential": 396, "constitutions ranked by DFT": 32, "forms that DFT began to relax": 9}, "other_forms": [{"form": "[Mg(C₁₀H₁₂N₂O₈)]²⁻", "spin": "singlet", "shape": "octahedral", "donors": {"carboxyl O of C₁₀H₁₂N₂O₈": 4, "amine N of C₁₀H₁₂N₂O₈": 2}, "free_energy_above_it_with_no_outer_waters_kJ_per_mol": {"ωB97M-V": -15.2, "PBE0-D3(BJ)": -11.9, "r²SCAN-D4": -9.0, "LC-ωPBE-D3(BJ)": -17.9}}], "B3LYP-D4_harmonic_wavenumbers_cm⁻¹": "31 43 47 53 75 88 100 123 138 148 164 168 185 222 226 236 257 274 278 317 327 338 366 376 403 420 433 441 450 469 496 508 550 562 589 595 608 628 667 714 724 733 740 849 876 929 932 934 942 968 976 985 992 994 1013 1037 1082 1116 1142 1144 1199 1240 1273 1284 1285 1310 1328 1333 1344 1348 1355 1385 1403 1407 1411 1415 1422 1437 1446 1449 1452 1469 1476 1575 1600 1608 1614 1621 2947 3013 3017 3023 3040 3042 3046 3090 3103 3104 3107 3120 3121 3813", "B3LYP-D4_atoms_Å": "Mg 0.000 0.000 0.000; O 1.794 -0.909 0.339; C 2.862 -0.255 0.104; O 4.018 -0.707 0.236; C 2.711 1.209 -0.329; N 1.352 1.587 -0.757; C 0.880 2.809 -0.099; C 0.386 2.524 1.329; O 0.025 1.327 1.582; O 0.330 3.474 2.138; C 1.188 1.570 -2.221; C 1.179 0.145 -2.758; N 0.070 -0.694 -2.228; C -1.217 -0.295 -2.830; C -2.019 0.704 -1.994; O -1.674 0.860 -0.779; O -2.986 1.277 -2.538; C 0.399 -2.100 -2.532; C -0.589 -3.194 -2.099; O -0.458 -4.294 -2.688; O -1.442 -2.973 -1.187; H 2.999 1.808 0.549; H 3.453 1.429 -1.114; H 1.644 3.604 -0.077; H 0.013 3.202 -0.652; H 2.004 2.124 -2.720; H 0.251 2.086 -2.470; H 1.128 0.181 -3.862; H 2.126 -0.351 -2.505; H -1.868 -1.175 -2.929; H -1.079 0.113 -3.846; H 0.564 -2.229 -3.617; H 1.353 -2.340 -2.037; O -1.051 -1.514 0.895; H -1.233 -2.131 0.115; H -0.572 -2.045 1.548", "forms_compared_with_outer_waters": {"about": "Each is from its own search, and as DFT left it. Their free energies are by ωB97M-V and the learned potential's vibrations, and are unsure by about 10 kJ/mol. ", "forms": [{"form": "[Mg(C₁₀H₁₂N₂O₈)(H₂O)]²⁻", "spin": "singlet", "shape": "pentagonal bipyramidal", "donors": {"carboxyl O of C₁₀H₁₂N₂O₈": 4, "amine N of C₁₀H₁₂N₂O₈": 2, "H₂O": 1}, "free_energy_kJ_per_mol": 0}, {"form": "[Mg(C₁₀H₁₂N₂O₈)]²⁻", "spin": "singlet", "shape": "octahedral", "donors": {"carboxyl O of C₁₀H₁₂N₂O₈": 4, "amine N of C₁₀H₁₂N₂O₈": 2}, "free_energy_kJ_per_mol": 5}]}, "its_clusters_with_outer_waters": [{"its_form_in_this_cluster": {"form": "[Mg(C₁₀H₁₂N₂O₈)(H₂O)]²⁻", "spin": "singlet", "shape": "pentagonal bipyramidal", "donors": {"carboxyl O of C₁₀H₁₂N₂O₈": 4, "amine N of C₁₀H₁₂N₂O₈": 2, "H₂O": 1}}, "hydrogen_bonds_given_to_the_outer_waters": 2, "hydrogen_bonds_taken_from_them": 10, "ωB97M-V_charge_on_them_e": -0.53, "B3LYP-D4_bonds_to_the_centre_Å": {"carboxyl O of C₁₀H₁₂N₂O₈": [2.015, 2.021, 2.147, 2.167], "amine N of C₁₀H₁₂N₂O₈": [2.486, 2.52], "H₂O": [2.158]}, "ωB97M-V_chemical_potential_less_that_with_no_outer_waters_kJ_per_mol": -50.4}], "the_first_cluster's_B3LYP-D4_atoms_Å": "Mg 0.000 0.000 0.000; O 1.840 -0.836 -0.003; C 2.897 -0.205 -0.330; O 4.032 -0.724 -0.407; C 2.785 1.302 -0.584; N 1.449 1.784 -0.948; C 1.071 3.000 -0.236; C 0.573 2.704 1.172; O 0.431 1.499 1.504; O 0.290 3.691 1.912; C 1.268 1.915 -2.399; C 1.143 0.562 -3.076; N 0.038 -0.217 -2.510; C -1.282 0.299 -2.881; C -2.009 1.107 -1.805; O -1.583 1.085 -0.616; O -3.049 1.733 -2.154; C 0.177 -1.649 -2.750; C -0.521 -2.466 -1.671; O -0.651 -3.704 -1.835; O -0.910 -1.836 -0.641; H 3.099 1.767 0.364; H 3.540 1.588 -1.337; H 1.885 3.746 -0.183; H 0.236 3.484 -0.764; H 2.104 2.474 -2.862; H 0.356 2.503 -2.577; H 1.019 0.717 -4.165; H 2.070 -0.013 -2.942; H -1.963 -0.534 -3.117; H -1.235 0.916 -3.794; H -0.194 -1.965 -3.743; H 1.242 -1.921 -2.707; O -0.804 -0.797 1.837; H -1.356 -1.608 1.843; H -0.130 -0.947 2.538; O -3.570 3.872 -0.364; H -3.387 3.228 -1.082; H -3.565 3.292 0.431; O 1.230 -1.549 3.557; H 0.935 -2.040 4.339; H 1.459 -2.241 2.887; O -4.903 0.544 -0.291; H -4.548 0.956 0.521; H -4.406 1.000 -1.001; O -1.718 2.995 3.588; H -1.399 2.328 4.215; H -0.919 3.243 3.051; O -2.506 -3.034 1.941; H -3.109 -2.687 1.237; H -3.052 -3.158 2.732; O -0.512 -4.652 0.779; H -1.232 -4.171 1.241; H -0.624 -4.391 -0.167; O 1.760 -3.187 1.421; H 0.954 -3.707 1.181; H 1.755 -2.391 0.835; O -1.438 5.493 0.534; H -2.141 4.906 0.176; H -0.823 4.894 1.007; O -3.654 -1.970 -0.281; H -4.077 -1.080 -0.267; H -2.708 -1.815 -0.496; O -3.179 1.869 1.531; H -2.516 1.583 0.864; H -2.667 2.217 2.299; O -4.089 1.548 -4.679; H -4.979 1.920 -4.598; H -3.705 1.613 -3.770; O 4.289 -3.421 0.155; H 4.221 -2.462 -0.071; H 3.448 -3.584 0.629"}], "run_times": ["a search by a learned potential (OrbMol-v2, with a cheap continuum), with single points by B3LYP-D4 in C-PCM water in PySCF, 2 runs (3 to 22 atoms): 18 to 225 s each on 8 vCPUs (AMD EPYC).", "relaxation of the likeliest forms by B3LYP-D4 in C-PCM water, in PySCF, 2 runs (16 to 19 atoms): 117 to 377 s each on 8 vCPUs (AMD EPYC).", "a search by a learned potential (OrbMol-v2, with a cheap continuum), with single points and forces by B3LYP-D4 in C-PCM water in PySCF (22 atoms): 144 s on 8 vCPUs (Intel Xeon).", "relaxation of the likeliest forms by B3LYP-D4 in C-PCM water, in PySCF (3 atoms): 17 s on 4 vCPUs (AMD EPYC).", "vibrations by B3LYP-D4 in C-PCM water, in PySCF (3 atoms): 5 s on 4 vCPUs (AMD EPYC).", "def2-TZVPD single points in PySCF, in four functionals in SMD water, and in ωB97M-V also in C-PCM and a vacuum, 5 runs (3 to 19 atoms): 11 to 306 s each on 4 vCPUs (AMD EPYC).", "vibrations by B3LYP-D4 in C-PCM water, in PySCF, 2 runs (16 to 19 atoms): 158 to 206 s each on 16 vCPUs (AMD EPYC, Intel Xeon).", "a search of outer waters by a learned potential (OrbMol-v2, with a cheap continuum), 9 runs (55 to 72 atoms): 884 to 2,379 s each on 32 vCPUs (AMD EPYC, Intel Xeon).", "relaxation with outer waters by B3LYP-D4 in C-PCM water, in PySCF, 3 runs (55 atoms): 471 to 655 s each on 16 vCPUs (AMD EPYC).", "vibrations with outer waters by B3LYP-D4 in C-PCM water, in PySCF, 27 runs (55 to 72 atoms): 1,605 to 5,450 s each on 32 vCPUs (AMD EPYC, Intel Xeon).", "def2-TZVPD single points in PySCF, in three functionals in SMD water, 3 runs (55 atoms): 853 to 1,024 s each on 16 vCPUs (AMD EPYC, Intel Xeon).", "a search by a learned potential (OrbMol-v2, with a cheap continuum), with single points by B3LYP-D4 in C-PCM water in PySCF (32 atoms): 749 s on 16 vCPUs (AMD EPYC).", "relaxation of the likeliest forms by B3LYP-D4 in C-PCM water, in PySCF, 2 runs (32 to 39 atoms): 1,359 to 1,535 s each on 16 vCPUs (AMD EPYC).", "def2-TZVPD single points in PySCF, in four functionals in SMD water, and in ωB97M-V also in C-PCM and a vacuum, 4 runs (32 atoms): 1,135 to 1,642 s each on 8 vCPUs (AMD EPYC).", "vibrations by B3LYP-D4 in C-PCM water, in PySCF, 3 runs (32 to 36 atoms): 958 to 2,208 s each on 32 vCPUs (AMD EPYC).", "relaxation with outer waters by B3LYP-D4 in C-PCM water, in PySCF, 6 runs (68 to 72 atoms): 1,056 to 2,398 s each on 32 vCPUs (AMD EPYC, Intel Xeon).", "def2-TZVPD single points in PySCF, in three functionals in SMD water, 6 runs (68 to 72 atoms): 1,129 to 1,795 s each on 60 vCPUs (AMD EPYC, Intel Xeon).", "a search by a learned potential (OrbMol-v2, with a cheap continuum), with single points and forces by B3LYP-D4 in C-PCM water in PySCF (45 atoms): 1,966 s on 16 vCPUs (Intel Xeon).", "def2-TZVPD single points in PySCF, in four functionals in SMD water, and in ωB97M-V also in C-PCM and a vacuum, 4 runs (33 to 36 atoms): 875 to 1,226 s each on 16 vCPUs (AMD EPYC, Intel Xeon).", "a search for forms with more bound waters by a learned potential (OrbMol-v2, with a cheap continuum), with single points by B3LYP-D4 in C-PCM water in PySCF (36 atoms): 101 s on 16 vCPUs (Intel Xeon)."]}